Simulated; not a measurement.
{"formula": "Y2CuO4", "space_group": "I4/mmm", "property": "relaxed structure and formation energy", "method": {"name": "r²SCAN", "program": "dft", "known_error": "On oxides and halides in our tests, it missed measured formation enthalpies by 0.07 eV per atom and volumes by 1% on average. Its competing phases and elements may have used one too. Put on one zero, their energies agreed within 0.13 meV per atom in nine of ten, but about one magnetic run in fifty ended in another state."}, "notes": ["A learned potential took the relaxation's first steps, and DFT finished it. No distortion of lower symmetry was looked for, except any that an order of spins or orbitals brings, so the crystal may be unstable against one.", "The hull is built from a list of measured and predicted phases of these elements, in the same method. Most of those were relaxed by a learned potential and then loosely by DFT, which in a few left the potential's cell as it was.", "In our tests the cohesive energies of 22 transition metals missed by 0.4 eV per atom on average, and a compound carries its elements' errors in proportion.", "A label such as O1 counts that element's sites, in the structure's order.", "The formation energy is relative to hcp Y (ferromagnetic in r²SCAN, unlike the real metal; the moments lower it by about 40 meV per atom), fcc Cu and O₂ molecules.", "The relaxed crystal is itself among the listed phases, one from the Materials Project.", "Its gap is called direct or indirect in the zone of the magnetic cell, which is twice as large as the crystal's primitive cell and folds its bands.", "r²SCAN can choose the wrong magnetic order, or give one to a crystal that really has none."], "caution": "Some of these results are doubtful; see the notes after them.", "values": {"formation_energy_eV_per_atom": -2.954, "energy_above_hull_meV_per_atom": 31, "cohesive_energy_eV_per_atom": 6.31, "band_gap_eV": 0.34, "gap_is_direct": false, "least_direct_gap_eV": 1.09, "density_g_per_cm3": 5.9, "volume_Å3_per_atom": 12.28, "magnetic_order": "antiferromagnetic", "kind_of_order_is_decided_in_this_method": true, "net_moment_μB_per_formula_unit": 0.0, "dimensions_of_bonding": 3, "is_polar": false, "nearest_neighbours_Å": {"Cu–O": 1.92, "Y–O": 2.24}, "neighbours": {"Y": "8 O (4 at 2.24 and 4 at 2.61 Å) [YO₈ cube]", "Cu": "4 O at 1.92 Å [CuO₄ square]", "O1": "2 Cu at 1.92 Å (180° apart) and 4 Y at 2.61 Å", "O2": "4 Y at 2.24 Å"}, "shortest_distances_of_other_pairs_Å": {"Y–Cu": 3.24, "Y–Y": 3.52, "Cu–Cu": 3.85}, "lowest_mixture_of_other_formulas": [{"formula": "Y2O3", "space_group": "Ia-3", "share_of_atoms": 0.714, "formation_energy_eV_per_atom": -3.871, "structure_is_from": "the Materials Project"}, {"formula": "CuO", "space_group": "C2/c", "share_of_atoms": 0.286, "formation_energy_eV_per_atom": -0.771, "structure_is_from": "the Materials Project"}], "energy_above_that_mixture_meV_per_atom": 31}, "structure": {"cell": {"a": 3.845, "c": 11.627}, "sites": [["Y", "4e", 0, 0, 0.3488], ["Cu", "2a", 0, 0, 0], ["O", "4c", 0, 0.5, 0], ["O", "4d", 0, 0.5, 0.25]], "relaxed_in": "r²SCAN", "before_relaxation": {"source": "a calculated one from the Open Quantum Materials Database", "space_group": "I4/mmm", "cell": {"a": 3.848, "c": 11.616}, "sites": [["Y", "4e", 0, 0, 0.3492], ["Cu", "2a", 0, 0, 0], ["O", "4c", 0, 0.5, 0], ["O", "4d", 0, 0.5, 0.25]]}}, "notes_on_the_results": {"notes": ["Another structure of this formula, one from the Materials Project in space group Cmce, lies 11 meV per atom below the crystal. That structure has a formation energy of −2.965 eV per atom and 12.4 Å³ per atom, and is listed with 14 atoms in its primitive cell. On its own mesh of k-points, that structure's gap is 0.7 eV in r²SCAN (a full calculation may find another magnetic order, and a gap that differs by about 1 eV).", "Without a U, the gap in r²SCAN of a compound with moments on an open d shell can be several times too narrow."]}, "run_times": {"relaxation_and_ground_state": ["The learned potential PET-MAD, first guess at the structure, which DFT may not use (7 atoms): 10 s on 4 vCPUs (AMD EPYC).", "r²SCAN single point, 12 runs: from 5 s (7 atoms, 288 k-points, light settings) to 22 s (7 atoms, 972 k-points, spin-polarised) on 4 vCPUs (AMD EPYC), summing to 2.5 min.", "r²SCAN single point, 2 runs (14 atoms, spin-polarised): 9 s (144 k-points, light settings) and 10 s (256 k-points) on 16 vCPUs (AMD EPYC).", "r²SCAN relaxation, 4 runs (spin-polarised): from 4 s (7 atoms, 512 k-points, 4 steps) to 8 s (7 atoms, 512 k-points, 6 steps) on 16 vCPUs (AMD EPYC), summing to 27 s.", "r²SCAN single point with band energies, 3 runs (14 atoms, 256 k-points, spin-polarised): from 10 s (bands at 51 k-points) to 19 s (bands at 148 k-points) on 16 vCPUs (AMD EPYC), summing to 42 s.", "Together these used 34 vCPU-minutes."]}}